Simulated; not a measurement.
{"material": "α-FeSi₂ on InGaAs₂(001)", "family": "semiconductors under one contact", "design": {"semiconductor": "InGaAs2", "face": "(001)", "contact": "alpha-FeSi2"}, "name": "α-FeSi₂ on InGaAs₂(001)", "semiconductor": "InGaAs2", "semiconductor_face": "(001)", "contact": "alpha-FeSi2", "contact_structure": "tetragonal", "contact_space_group": "P4/mmm", "spin": "none, so any magnetic order is left out", "terminating_element": null, "segregated_element": null, "method": "Periodic cells of alternating semiconductor and contact, each with two interfaces and its own orientation of the contact, which takes the strain. The learned potential PET-MAD chose each cell's endings and arrangement. Our DFT code then relaxed all but the semiconductor's middle in r²SCAN (PAW, 480 eV). A barrier joins r²SCAN's Fermi level to the bulk's HSE06 band edges through the electrostatic potential in that middle, with spin–orbit coupling in the valence edge. It and the interface energy are means of the cell's two interfaces. The interface energy is against the bulk semiconductor and the strained contact, whose strain energy is the learned potential's, at the chemical potentials given, which are in the middle of any range that is left free, and against the pure element for any added atoms. That with no reservoir has each cell at the potentials that favour it least, of those that the two crystals allow with the difference between the two mixed elements held as given. A relaxation has settled once its forces are under 0.12 eV/Å and the next step promises under 0.03 eV, or once they are under 0.35 eV/Å and two steps have gained under 0.03 eV.", "check_against_measurements": {"summary": "The calculated electron barriers were compared with 84 published values, for cleanly laid metals and a few silicides on 16 semiconductors, and their difference between two semiconductors under one contact was 0.42 eV off (root mean square), or 0.38 eV without two partly finished cases. Diamond, SiC, GaN and ZnO were then set aside, as their barriers had been 0.6 to 1.2 eV off in separate checks of changing the contact, and on the other eleven it was 0.30 eV off, against 0.58 eV for predicting none, with barriers that were 0.16 eV too low on average, and nearly 0.4 eV on ZnS, ZnTe and CdTe. The difference between two contacts on one III–V crystal was worse than predicting none, and so was that between two nitrides or other such compounds on Si or Ge. On Ge, counting a later comparison, six of the seven contacts that were calculated under 0.35 eV measure 0.49 to 0.60. The ordered alloys, InAs, GaSb, AlSb, AlP, BP, BAs, BeTe, CdSe, the polar faces of CdS, compound contacts on any of these but Si and Ge, hole barriers, interface energies and the effect of changing the face are unchecked.", "properties": {"electron barrier": {"bar": "missed, with an error in a change of 0.42 eV, against a bar of 0.40 and 1.50 for predicting no change, once two partly finished cases are counted", "least_change_taken_as_resolved": "0.45 eV"}}, "failed": {"a barrier's change between two contacts on one III–V crystal": "an error in a change of 0.22 eV, against a bar of 0.40 and 0.17 for predicting no change", "a barrier's change between two nitrides or other such compounds on Si or Ge": "an error in a change of 0.36 eV, against a bar of 0.40 and 0.26 for predicting no change"}}, "notes": ["arsenic's chemical potential is against its layers as r²SCAN relaxed them, which lie much further apart than in grey arsenic", "every interface is clean and at 0 K; the search lets the outer 3 to 4 Å of each crystal mix, which for a reactive metal can take up most or all of the contact, as that may be only 11 Å thick", "the search is short and can miss the lowest arrangement, and the barriers have no image lowering or band bending", "the k-mesh is shifted to leave out the zone's centre, so states at a band's very edge aren't sampled; a negative barrier means that the Fermi level lies in the band, and its size is rough", "VASP supplied the band edges' small steps from the k-mesh to the true extrema, and the spin–orbit shift", "the two mixed elements' chemical potentials differ as the energies of formation of InAs and GaAs do, or as nearly as the contact allows", "InGaAs₂ is an ordered crystal, which stands for the alloy with equal parts"], "caution": "Some of these results are doubtful; see the notes after them.", "electron_barrier_eV": -0.21, "hole_barrier_eV": 0.73, "hse06_band_gap_eV": 0.52, "interface_energy_J_per_m2": 2.07, "interface_energy_with_no_reservoir_J_per_m2": 2.45, "values_are": "means over the cells", "cells_without_a_result": 0, "barrier_standard_error_eV": 0.17, "barrier_standard_error_is": "from these cells' scatter", "chemical_potentials_against_the_elements_eV": {"In": -0.36, "Ga": -0.49, "As": -0.36, "Fe": -0.32, "Si": -0.16}, "cells": [{"contact_face": "(001)", "contact_strains_percent": [-2.1, -2.1], "area_angstrom2": 69.0, "formula": "As36Fe40Ga18In17Si61", "electron_barrier_eV": -0.39, "hole_barrier_eV": 0.9, "interface_energy_J_per_m2": 2.21, "k_mesh": [4, 4, 1], "largest_force_eV_per_angstrom": 0.037, "relaxation_settled": true, "thickest_mixed_layer_angstrom": 0.0, "contact_atoms": 101, "contact_atoms_over_3.6_angstrom_from_the_semiconductors": 65, "structure_from_the_learned_potential": {"lattice_angstrom": [[8.308, 0.0, 0.0], [0.0, 8.308, 0.0], [2.115, -2.146, 41.833]], "species": ["Si", "Si", "Si", "Si", "Si", "Si", "Si", "Si", "Si", "Si", "Fe", "Fe", "Fe", "Fe", "Fe", "Fe", "Fe", "Fe", "Fe", "Fe", "As", "As", "As", "As", "Ga", "In", "In", "In", "In", "In", "As", "As", "As", "As", "Ga", "Ga", "Ga", "Ga", "As", "As", "As", "As", "In", "In", "In", "In", "As", "As", "As", "As", "Ga", "Ga", "Ga", "Ga", "As", "As", "As", "As", "In", "In", "In", "In", "As", "As", "As", "As", "Ga", "Ga", "Ga", "Ga", "As", "As", "As", "As", "In", "In", "In", "In", "As", "As", "As", "As", "Ga", "Ga", "Ga", "Ga", "Ga", "As", "As", "As", "As", "Si", "Fe", "Fe", "Fe", "Fe", "Fe", "Fe", "Fe", "Fe", "Fe", "Fe", "Si", "Si", "Si", "Si", "Si", "Si", "Si", "Si", "Si", "Si", "Si", "Si", "Si", "Si", "Si", "Si", "Si", "Si", "Si", "Si", "Fe", "Fe", "Fe", "Fe", "Fe", "Fe", "Fe", "Fe", "Fe", "Fe", "Si", "Si", "Si", "Si", "Si", "Si", "Si", "Si", "Si", "Si", "Si", "Si", "Si", "Si", "Si", "Si", "Si", "Si", "Si", "Si", "Fe", "Fe", "Fe", "Fe", "Fe", "Fe", "Fe", "Fe", "Fe", "Fe", "Si", "Si", "Si", "Si", "Si", "Si", "Si", "Si", "Si", "Si"], "cartesian_positions_angstrom": [[1.6, 7.492, -14.647], [2.448, 4.988, -14.643], [6.608, 0.844, -14.638], [5.754, 3.337, -14.641], [7.445, 6.685, -14.593], [0.762, 1.642, -14.598], [4.915, 5.801, -14.593], [3.282, 2.532, -14.586], [4.104, 0.013, -14.56], [8.257, 4.163, -14.557], [5.785, 7.501, -13.348], [6.581, 4.988, -13.343], [2.421, 0.836, -13.339], [0.83, 5.85, -13.309], [3.219, 6.636, -13.305], [4.982, 1.702, -13.298], [1.612, 3.333, -13.316], [7.39, 2.474, -13.279], [4.098, 4.166, -13.198], [8.264, 0.015, -13.168], [5.893, 3.488, -11.762], [6.476, 0.69, -11.755], [2.305, 4.845, -11.753], [1.75, 7.649, -11.743], [0.637, 1.968, -11.598], [4.769, 6.273, -11.352], [3.387, 2.098, -11.338], [7.616, 6.196, -11.336], [6.263, 2.107, -9.414], [2.052, 6.242, -9.365], [0.446, 2.071, -8.85], [4.514, 6.24, -8.652], [3.809, 2.085, -8.66], [7.903, 6.23, -8.648], [0.013, 0.063, -7.348], [8.332, 4.099, -7.346], [4.159, 0.014, -7.268], [4.164, 4.153, -7.271], [6.255, 8.349, -5.944], [6.259, 4.114, -5.946], [2.068, -0.025, -5.941], [2.076, 4.179, -5.941], [6.231, 6.231, -4.323], [6.231, 2.077, -4.323], [2.077, 6.231, -4.323], [2.077, 2.077, -4.323], [0.0, 6.231, -2.726], [8.308, 2.077, -2.726], [4.154, 6.231, -2.726], [4.154, 2.077, -2.726], [0.0, 0.0, -1.363], [8.308, 4.154, -1.363], [4.154, 0.0, -1.363], [4.154, 4.154, -1.363], [6.231, 8.308, 0.0], [6.231, 4.154, 0.0], [2.077, 0.0, 0.0], [2.077, 4.154, 0.0], [6.231, 6.231, 1.597], [6.231, 2.077, 1.597], [2.077, 6.231, 1.597], [2.077, 2.077, 1.597], [0.0, 6.231, 3.195], [8.308, 2.077, 3.195], [4.154, 6.231, 3.195], [4.154, 2.077, 3.195], [0.0, 0.0, 4.557], [8.308, 4.154, 4.557], [4.154, 0.0, 4.557], [4.154, 4.154, 4.557], [6.202, 8.32, 5.943], [6.248, 4.137, 5.942], [2.106, 0.004, 5.938], [2.06, 4.141, 5.939], [2.07, 6.227, 7.507], [6.227, 6.227, 7.506], [2.117, 2.075, 7.554], [6.181, 2.079, 7.566], [8.306, 1.784, 9.103], [4.146, 5.971, 9.102], [8.306, 6.466, 9.11], [4.15, 2.385, 9.259], [0.019, 4.124, 9.666], [4.14, 0.006, 9.695], [4.023, 5.481, 11.573], [8.184, 1.322, 11.588], [0.127, 6.93, 11.602], [6.936, 3.883, 11.727], [5.554, 0.194, 11.73], [1.378, 4.382, 11.741], [2.756, 8.014, 11.747], [4.369, 2.811, 11.812], [6.204, 2.053, 13.031], [2.07, 6.189, 13.107], [5.378, 4.509, 13.269], [2.907, 3.703, 13.277], [3.763, 1.199, 13.28], [1.237, 0.37, 13.295], [4.531, 7.059, 13.297], [7.909, 5.341, 13.302], [7.06, 7.879, 13.299], [0.373, 2.905, 13.302], [6.221, 6.197, 14.54], [2.066, 2.041, 14.546], [3.701, 5.371, 14.572], [7.853, 1.226, 14.577], [0.44, 7.024, 14.58], [4.592, 2.866, 14.589], [5.403, 0.4, 14.603], [7.036, 3.693, 14.607], [2.887, 7.842, 14.612], [1.245, 4.553, 14.614], [4.564, 2.863, 16.936], [2.068, 2.033, 16.912], [7.878, 1.204, 16.93], [5.392, 0.377, 16.942], [3.724, 5.356, 16.928], [1.238, 4.53, 16.948], [7.048, 3.69, 16.945], [2.896, 7.844, 16.947], [0.411, 7.017, 16.931], [6.22, 6.187, 16.909], [2.897, 3.694, 18.337], [0.405, 2.862, 18.339], [6.221, 2.034, 18.353], [3.728, 1.205, 18.339], [2.067, 6.188, 18.354], [7.881, 5.36, 18.34], [5.39, 4.528, 18.336], [1.237, 0.374, 18.338], [7.051, 7.849, 18.334], [4.56, 7.016, 18.339], [4.559, 2.869, 19.737], [2.067, 2.036, 19.735], [7.885, 1.203, 19.736], [5.39, 0.371, 19.736], [3.731, 5.358, 19.736], [1.235, 4.526, 19.737], [7.054, 3.7, 19.737], [2.9, 7.854, 19.736], [0.404, 7.023, 19.736], [6.222, 6.19, 19.735], [4.557, 2.855, 22.072], [2.066, 2.024, 22.073], [7.884, 1.193, 22.072], [5.388, 0.361, 22.072], [3.731, 5.347, 22.072], [1.233, 4.515, 22.073], [7.054, 3.686, 22.073], [2.9, 7.841, 22.072], [0.402, 7.009, 22.072], [6.221, 6.178, 22.073], [2.894, 3.685, 23.468], [0.406, 2.855, 23.475], [6.22, 2.024, 23.458], [3.726, 1.193, 23.474], [2.066, 6.179, 23.456], [7.88, 5.348, 23.476], [5.393, 4.518, 23.466], [1.238, 0.364, 23.467], [7.048, 7.84, 23.468], [4.561, 7.011, 23.475], [4.562, 2.856, 24.858], [2.067, 2.025, 24.901], [7.879, 1.196, 24.86], [5.392, 0.369, 24.887], [3.725, 5.351, 24.856], [1.239, 4.523, 24.884], [7.048, 3.684, 24.884], [2.894, 7.839, 24.88], [0.409, 7.011, 24.86], [6.221, 6.181, 24.901]]}, "structure_relaxed_in_r2scan": {"lattice_angstrom": [[8.308, 0.0, 0.0], [0.0, 8.308, 0.0], [2.123, -2.13, 41.953]], "species": ["Si", "Si", "Si", "Si", "Si", "Si", "Si", "Si", "Si", "Si", "Fe", "Fe", "Fe", "Fe", "Fe", "Fe", "Fe", "Fe", "Fe", "Fe", "As", "As", "As", "As", "Ga", "In", "In", "In", "In", "In", "As", "As", "As", "As", "Ga", "Ga", "Ga", "Ga", "As", "As", "As", "As", "In", "In", "In", "In", "As", "As", "As", "As", "Ga", "Ga", "Ga", "Ga", "As", "As", "As", "As", "In", "In", "In", "In", "As", "As", "As", "As", "Ga", "Ga", "Ga", "Ga", "As", "As", "As", "As", "In", "In", "In", "In", "As", "As", "As", "As", "Ga", "Ga", "Ga", "Ga", "Ga", "As", "As", "As", "As", "Si", "Fe", "Fe", "Fe", "Fe", "Fe", "Fe", "Fe", "Fe", "Fe", "Fe", "Si", "Si", "Si", "Si", "Si", "Si", "Si", "Si", "Si", "Si", "Si", "Si", "Si", "Si", "Si", "Si", "Si", "Si", "Si", "Si", "Fe", "Fe", "Fe", "Fe", "Fe", "Fe", "Fe", "Fe", "Fe", "Fe", "Si", "Si", "Si", "Si", "Si", "Si", "Si", "Si", "Si", "Si", "Si", "Si", "Si", "Si", "Si", "Si", "Si", "Si", "Si", "Si", "Fe", "Fe", "Fe", "Fe", "Fe", "Fe", "Fe", "Fe", "Fe", "Fe", "Si", "Si", "Si", "Si", "Si", "Si", "Si", "Si", "Si", "Si"], "cartesian_positions_angstrom": [[1.603, 7.489, -14.688], [2.441, 4.993, -14.692], [6.596, 0.841, -14.684], [5.754, 3.334, -14.686], [7.452, 6.682, -14.658], [0.75, 1.639, -14.662], [4.899, 5.795, -14.656], [3.29, 2.53, -14.654], [4.104, 0.008, -14.62], [8.251, 4.162, -14.621], [5.78, 7.475, -13.425], [6.576, 5.004, -13.418], [2.422, 0.85, -13.417], [0.817, 5.846, -13.357], [3.222, 6.632, -13.347], [4.971, 1.697, -13.338], [1.614, 3.319, -13.41], [7.386, 2.473, -13.338], [4.093, 4.16, -13.244], [8.258, 0.012, -13.217], [5.914, 3.507, -11.818], [6.446, 0.656, -11.813], [2.275, 4.823, -11.809], [1.771, 7.669, -11.796], [0.657, 1.93, -11.695], [4.774, 6.245, -11.389], [3.377, 2.104, -11.367], [7.611, 6.2, -11.362], [6.285, 2.102, -9.503], [2.047, 6.229, -9.447], [0.441, 2.082, -8.808], [4.491, 6.24, -8.64], [3.852, 2.078, -8.658], [7.921, 6.228, -8.629], [0.008, 0.07, -7.341], [8.319, 4.092, -7.331], [4.154, 0.01, -7.271], [4.155, 4.15, -7.276], [6.248, 8.34, -5.925], [6.245, 4.124, -5.924], [2.065, -0.018, -5.922], [2.071, 4.174, -5.92], [6.231, 6.231, -4.323], [6.231, 2.077, -4.323], [2.077, 6.231, -4.323], [2.077, 2.077, -4.323], [0.0, 6.231, -2.726], [8.308, 2.077, -2.726], [4.154, 6.231, -2.726], [4.154, 2.077, -2.726], [0.0, 0.0, -1.363], [8.308, 4.154, -1.363], [4.154, 0.0, -1.363], [4.154, 4.154, -1.363], [6.231, 8.308, 0.0], [6.231, 4.154, 0.0], [2.077, 0.0, 0.0], [2.077, 4.154, 0.0], [6.231, 6.231, 1.597], [6.231, 2.077, 1.597], [2.077, 6.231, 1.597], [2.077, 2.077, 1.597], [0.0, 6.231, 3.195], [8.308, 2.077, 3.195], [4.154, 6.231, 3.195], [4.154, 2.077, 3.195], [0.0, 0.0, 4.557], [8.308, 4.154, 4.557], [4.154, 0.0, 4.557], [4.154, 4.154, 4.557], [6.207, 8.322, 5.918], [6.246, 4.135, 5.916], [2.102, 0.006, 5.915], [2.063, 4.145, 5.914], [2.073, 6.229, 7.497], [6.229, 6.227, 7.487], [2.121, 2.078, 7.534], [6.192, 2.076, 7.551], [8.32, 1.798, 9.074], [4.153, 5.999, 9.078], [8.3, 6.457, 9.081], [4.154, 2.376, 9.214], [0.018, 4.127, 9.661], [4.131, 0.016, 9.7], [4.021, 5.462, 11.605], [8.196, 1.312, 11.609], [0.119, 6.935, 11.629], [6.918, 3.911, 11.723], [5.575, 0.151, 11.731], [1.383, 4.346, 11.744], [2.733, 8.042, 11.746], [4.362, 2.813, 11.856], [6.209, 2.044, 12.965], [2.073, 6.18, 13.056], [5.381, 4.489, 13.305], [2.903, 3.712, 13.317], [3.767, 1.182, 13.29], [1.235, 0.349, 13.334], [4.531, 7.056, 13.309], [7.908, 5.331, 13.309], [7.06, 7.891, 13.34], [0.369, 2.9, 13.314], [6.221, 6.196, 14.558], [2.064, 2.034, 14.562], [3.704, 5.372, 14.584], [7.862, 1.228, 14.597], [0.434, 7.002, 14.592], [4.588, 2.849, 14.596], [5.399, 0.398, 14.621], [7.038, 3.682, 14.619], [2.888, 7.829, 14.624], [1.235, 4.548, 14.627], [4.563, 2.867, 16.948], [2.069, 2.035, 16.928], [7.879, 1.205, 16.946], [5.392, 0.379, 16.96], [3.725, 5.356, 16.942], [1.238, 4.532, 16.962], [7.048, 3.693, 16.959], [2.897, 7.845, 16.961], [0.41, 7.021, 16.945], [6.22, 6.189, 16.926], [2.895, 3.698, 18.367], [0.403, 2.863, 18.363], [6.221, 2.035, 18.388], [3.731, 1.207, 18.364], [2.067, 6.189, 18.387], [7.884, 5.362, 18.365], [5.392, 4.527, 18.364], [1.239, 0.373, 18.365], [7.05, 7.852, 18.363], [4.558, 7.016, 18.364], [4.557, 2.869, 19.773], [2.067, 2.035, 19.77], [7.886, 1.201, 19.772], [5.388, 0.369, 19.773], [3.732, 5.355, 19.773], [1.233, 4.524, 19.774], [7.055, 3.7, 19.773], [2.901, 7.854, 19.773], [0.403, 7.023, 19.772], [6.221, 6.189, 19.77], [4.557, 2.866, 22.108], [2.067, 2.034, 22.111], [7.886, 1.202, 22.108], [5.388, 0.37, 22.109], [3.732, 5.356, 22.108], [1.233, 4.524, 22.11], [7.056, 3.698, 22.11], [2.902, 7.852, 22.109], [0.402, 7.02, 22.108], [6.222, 6.188, 22.111], [2.896, 3.698, 23.512], [0.406, 2.864, 23.517], [6.222, 2.034, 23.497], [3.729, 1.204, 23.515], [2.067, 6.188, 23.496], [7.883, 5.359, 23.518], [5.394, 4.525, 23.51], [1.238, 0.371, 23.512], [7.05, 7.852, 23.511], [4.561, 7.018, 23.516], [4.562, 2.864, 24.921], [2.067, 2.033, 24.956], [7.881, 1.204, 24.923], [5.392, 0.377, 24.941], [3.728, 5.359, 24.922], [1.239, 4.531, 24.94], [7.05, 3.691, 24.94], [2.896, 7.845, 24.937], [0.408, 7.019, 24.924], [6.222, 6.188, 24.956]]}}, {"contact_face": "(001)", "contact_strains_percent": [3.2, 3.2], "area_angstrom2": 69.0, "formula": "As32Fe36Ga14In17Si55", "electron_barrier_eV": -0.04, "hole_barrier_eV": 0.56, "interface_energy_J_per_m2": 1.93, "rough_electron_barriers_at_the_semiconductors_upper_and_lower_faces_from_the_field_in_its_middle_eV": [0.09, -0.18], "depth_of_the_deepest_atom_whose_bonding_differs_from_the_bulks_angstrom": 4.5, "k_mesh": [4, 4, 1], "largest_force_eV_per_angstrom": 0.084, "relaxation_settled": true, "thickest_mixed_layer_angstrom": 0.0, "contact_atoms": 91, "contact_atoms_over_3.6_angstrom_from_the_semiconductors": 59, "structure_from_the_learned_potential": {"lattice_angstrom": [[8.308, 0.0, 0.0], [0.0, 8.308, 0.0], [-1.216, 1.307, 39.631]], "species": ["Si", "Si", "Si", "Si", "Si", "Si", "Si", "Si", "Si", "Fe", "Fe", "Fe", "Fe", "Fe", "Fe", "Fe", "Fe", "Fe", "As", "As", "As", "As", "In", "In", "In", "In", "As", "As", "As", "In", "As", "Ga", "Ga", "Ga", "Ga", "As", "As", "As", "As", "In", "In", "In", "In", "As", "As", "As", "As", "Ga", "Ga", "Ga", "Ga", "As", "As", "As", "As", "In", "In", "In", "In", "As", "As", "As", "As", "Ga", "Ga", "Ga", "Ga", "As", "As", "As", "As", "In", "In", "In", "In", "Ga", "As", "Ga", "As", "As", "As", "Si", "Fe", "Fe", "Fe", "Fe", "Fe", "Fe", "Fe", "Fe", "Fe", "Si", "Si", "Si", "Si", "Si", "Si", "Si", "Si", "Si", "Si", "Si", "Si", "Si", "Si", "Si", "Si", "Si", "Si", "Fe", "Fe", "Fe", "Fe", "Fe", "Fe", "Fe", "Fe", "Fe", "Si", "Si", "Si", "Si", "Si", "Si", "Si", "Si", "Si", "Si", "Si", "Si", "Si", "Si", "Si", "Si", "Si", "Si", "Fe", "Fe", "Fe", "Fe", "Fe", "Fe", "Fe", "Fe", "Fe", "Si", "Si", "Si", "Si", "Si", "Si", "Si", "Si", "Si"], "cartesian_positions_angstrom": [[6.802, 6.832, -14.597], [6.832, 4.117, -14.597], [1.222, 4.079, -14.578], [1.259, 1.32, -14.592], [4.009, 1.304, -14.541], [4.023, 6.85, -14.538], [1.246, 6.844, -14.526], [6.808, 1.327, -14.517], [4.02, 4.108, -14.503], [5.462, 2.75, -13.416], [2.577, 5.44, -13.332], [5.426, -0.089, -13.358], [5.497, 5.483, -13.325], [8.176, -0.081, -13.339], [2.582, 2.685, -13.355], [2.597, -0.061, -13.29], [8.148, 5.431, -13.203], [8.211, 2.758, -13.239], [6.753, 7.031, -11.874], [6.611, 3.966, -11.797], [1.454, 4.043, -11.791], [1.19, 1.261, -11.902], [4.432, 1.518, -11.48], [3.993, 6.674, -11.487], [1.169, 6.809, -11.267], [6.576, 5.708, -9.476], [4.183, 2.014, -8.822], [4.117, 6.197, -8.785], [0.628, 6.282, -8.616], [1.691, 2.345, -9.488], [7.661, 2.101, -8.577], [0.018, 0.077, -7.296], [8.344, 4.019, -7.198], [4.173, -0.034, -7.34], [4.166, 4.112, -7.38], [6.234, 8.281, -5.939], [6.213, 4.194, -5.935], [2.107, 0.012, -5.937], [2.135, 4.13, -5.928], [6.231, 6.231, -4.323], [6.231, 2.077, -4.323], [2.077, 6.231, -4.323], [2.077, 2.077, -4.323], [0.0, 6.231, -2.726], [8.308, 2.077, -2.726], [4.154, 6.231, -2.726], [4.154, 2.077, -2.726], [0.0, 0.0, -1.363], [8.308, 4.154, -1.363], [4.154, 0.0, -1.363], [4.154, 4.154, -1.363], [6.231, 8.308, 0.0], [6.231, 4.154, 0.0], [2.077, 0.0, 0.0], [2.077, 4.154, 0.0], [6.231, 6.231, 1.597], [6.231, 2.077, 1.597], [2.077, 6.231, 1.597], [2.077, 2.077, 1.597], [0.0, 6.231, 3.195], [8.308, 2.077, 3.195], [4.154, 6.231, 3.195], [4.154, 2.077, 3.195], [0.0, 0.0, 4.557], [8.308, 4.154, 4.557], [4.154, 0.0, 4.557], [4.154, 4.154, 4.557], [6.241, 8.308, 6.0], [6.242, 4.116, 5.913], [2.068, 0.073, 5.968], [2.064, 4.11, 5.855], [6.979, 2.098, 7.444], [6.942, 6.165, 7.397], [1.745, 6.201, 7.382], [1.619, 2.166, 7.583], [2.845, 5.415, 9.68], [5.566, 5.662, 9.867], [2.907, 8.179, 9.978], [5.749, 2.423, 9.917], [8.419, 5.24, 9.998], [8.273, 8.362, 10.011], [2.625, 2.583, 10.024], [4.227, 4.0, 11.168], [6.895, 4.043, 11.381], [4.204, 1.326, 11.414], [7.009, 6.746, 11.43], [1.371, 6.783, 11.446], [1.468, 4.017, 11.477], [4.218, 6.751, 11.474], [1.433, 1.241, 11.535], [6.959, 1.264, 11.54], [5.582, 8.172, 12.646], [2.835, 5.396, 12.648], [8.336, 2.666, 12.662], [5.577, 5.374, 12.683], [2.826, 8.174, 12.698], [2.869, 2.657, 12.689], [5.542, 2.685, 12.703], [8.333, 5.396, 12.718], [8.351, 8.151, 12.748], [8.35, 8.158, 15.049], [8.346, 5.395, 15.039], [8.347, 2.643, 15.004], [5.578, 8.164, 14.997], [5.575, 5.387, 15.026], [5.569, 2.649, 15.033], [2.821, 8.166, 15.022], [2.826, 5.39, 15.006], [2.832, 2.644, 15.023], [6.963, 6.781, 16.394], [6.963, 4.016, 16.394], [6.964, 1.249, 16.374], [4.198, 6.781, 16.374], [4.197, 4.018, 16.407], [4.199, 1.249, 16.384], [1.434, 6.78, 16.39], [1.434, 4.017, 16.374], [1.433, 1.249, 16.378], [8.354, 8.176, 17.717], [8.358, 5.399, 17.723], [8.356, 2.631, 17.716], [5.581, 8.174, 17.717], [5.58, 5.405, 17.73], [5.584, 2.628, 17.731], [2.817, 8.172, 17.721], [2.814, 5.404, 17.73], [2.812, 2.631, 17.729], [8.355, 8.167, 20.032], [8.358, 5.392, 20.035], [8.354, 2.623, 20.033], [5.575, 8.168, 20.034], [5.572, 5.392, 20.04], [5.575, 2.622, 20.047], [2.812, 8.163, 20.04], [2.811, 5.393, 20.049], [2.812, 2.626, 20.048], [6.969, 6.782, 21.357], [6.967, 4.009, 21.367], [6.968, 1.238, 21.382], [4.193, 6.781, 21.381], [4.194, 4.009, 21.399], [4.194, 1.24, 21.387], [1.425, 6.782, 21.387], [1.426, 4.009, 21.385], [1.425, 1.237, 21.374], [8.347, 8.161, 22.752], [8.34, 5.401, 22.725], [8.346, 2.624, 22.721], [5.59, 8.16, 22.718], [5.597, 5.404, 22.717], [5.591, 2.627, 22.763], [2.804, 8.166, 22.754], [2.806, 5.403, 22.773], [2.804, 2.619, 22.757]]}, "structure_relaxed_in_r2scan": {"lattice_angstrom": [[8.308, 0.0, 0.0], [0.0, 8.308, 0.0], [-1.23, 1.321, 39.75]], "species": ["Si", "Si", "Si", "Si", "Si", "Si", "Si", "Si", "Si", "Fe", "Fe", "Fe", "Fe", "Fe", "Fe", "Fe", "Fe", "Fe", "As", "As", "As", "As", "In", "In", "In", "In", "As", "As", "As", "In", "As", "Ga", "Ga", "Ga", "Ga", "As", "As", "As", "As", "In", "In", "In", "In", "As", "As", "As", "As", "Ga", "Ga", "Ga", "Ga", "As", "As", "As", "As", "In", "In", "In", "In", "As", "As", "As", "As", "Ga", "Ga", "Ga", "Ga", "As", "As", "As", "As", "In", "In", "In", "In", "Ga", "As", "Ga", "As", "As", "As", "Si", "Fe", "Fe", "Fe", "Fe", "Fe", "Fe", "Fe", "Fe", "Fe", "Si", "Si", "Si", "Si", "Si", "Si", "Si", "Si", "Si", "Si", "Si", "Si", "Si", "Si", "Si", "Si", "Si", "Si", "Fe", "Fe", "Fe", "Fe", "Fe", "Fe", "Fe", "Fe", "Fe", "Si", "Si", "Si", "Si", "Si", "Si", "Si", "Si", "Si", "Si", "Si", "Si", "Si", "Si", "Si", "Si", "Si", "Si", "Fe", "Fe", "Fe", "Fe", "Fe", "Fe", "Fe", "Fe", "Fe", "Si", "Si", "Si", "Si", "Si", "Si", "Si", "Si", "Si"], "cartesian_positions_angstrom": [[6.805, 6.837, -14.638], [6.828, 4.099, -14.637], [1.24, 4.071, -14.618], [1.253, 1.314, -14.632], [4.024, 1.305, -14.596], [4.037, 6.836, -14.588], [1.254, 6.845, -14.566], [6.807, 1.311, -14.558], [4.033, 4.096, -14.551], [5.455, 2.729, -13.445], [2.599, 5.447, -13.377], [5.413, -0.099, -13.391], [5.491, 5.483, -13.359], [8.192, -0.092, -13.365], [2.599, 2.67, -13.375], [2.621, -0.056, -13.342], [8.141, 5.422, -13.242], [8.235, 2.759, -13.254], [6.744, 7.036, -11.904], [6.59, 3.96, -11.834], [1.466, 4.061, -11.838], [1.212, 1.244, -11.926], [4.427, 1.506, -11.5], [3.986, 6.643, -11.512], [1.153, 6.799, -11.288], [6.543, 5.646, -9.545], [4.221, 2.022, -8.806], [4.091, 6.2, -8.774], [0.575, 6.284, -8.613], [1.734, 2.402, -9.536], [7.699, 2.115, -8.61], [0.001, 0.089, -7.309], [8.334, 4.03, -7.209], [4.164, -0.03, -7.334], [4.157, 4.119, -7.372], [6.225, 8.288, -5.932], [6.204, 4.187, -5.925], [2.093, 0.011, -5.935], [2.124, 4.137, -5.918], [6.231, 6.231, -4.323], [6.231, 2.077, -4.323], [2.077, 6.231, -4.323], [2.077, 2.077, -4.323], [0.0, 6.231, -2.726], [8.308, 2.077, -2.726], [4.154, 6.231, -2.726], [4.154, 2.077, -2.726], [0.0, 0.0, -1.363], [8.308, 4.154, -1.363], [4.154, 0.0, -1.363], [4.154, 4.154, -1.363], [6.231, 8.308, 0.0], [6.231, 4.154, 0.0], [2.077, 0.0, 0.0], [2.077, 4.154, 0.0], [6.231, 6.231, 1.597], [6.231, 2.077, 1.597], [2.077, 6.231, 1.597], [2.077, 2.077, 1.597], [0.0, 6.231, 3.195], [8.308, 2.077, 3.195], [4.154, 6.231, 3.195], [4.154, 2.077, 3.195], [0.0, 0.0, 4.557], [8.308, 4.154, 4.557], [4.154, 0.0, 4.557], [4.154, 4.154, 4.557], [6.254, 8.322, 6.01], [6.256, 4.092, 5.929], [2.083, 0.098, 5.963], [2.068, 4.102, 5.86], [7.035, 2.091, 7.509], [6.712, 6.158, 7.495], [2.216, 6.22, 7.371], [1.61, 2.177, 7.636], [2.796, 5.44, 9.789], [5.521, 5.639, 9.912], [2.914, 8.178, 9.953], [5.743, 2.406, 9.904], [8.379, 5.29, 9.889], [8.252, 8.36, 9.932], [2.646, 2.576, 10.015], [4.196, 3.994, 11.197], [6.875, 4.07, 11.315], [4.181, 1.328, 11.395], [7.0, 6.759, 11.414], [1.34, 6.791, 11.422], [1.427, 4.032, 11.421], [4.178, 6.749, 11.485], [1.403, 1.238, 11.496], [6.962, 1.258, 11.518], [5.561, 8.181, 12.639], [2.793, 5.387, 12.652], [8.324, 2.671, 12.643], [5.571, 5.372, 12.689], [2.797, 8.185, 12.685], [2.829, 2.656, 12.671], [5.549, 2.68, 12.69], [8.31, 5.389, 12.696], [8.333, 8.147, 12.74], [8.341, 8.169, 15.053], [8.336, 5.391, 15.041], [8.337, 2.651, 15.009], [5.564, 8.173, 15.004], [5.568, 5.393, 15.037], [5.566, 2.65, 15.034], [2.807, 8.175, 15.027], [2.805, 5.394, 15.017], [2.81, 2.645, 15.025], [6.955, 6.786, 16.4], [6.953, 4.02, 16.411], [6.954, 1.252, 16.386], [4.186, 6.787, 16.388], [4.186, 4.021, 16.41], [4.188, 1.254, 16.394], [1.419, 6.785, 16.397], [1.42, 4.019, 16.394], [1.419, 1.253, 16.391], [8.343, 8.176, 17.744], [8.346, 5.402, 17.748], [8.343, 2.631, 17.742], [5.57, 8.176, 17.738], [5.567, 5.406, 17.749], [5.571, 2.63, 17.75], [2.804, 8.174, 17.743], [2.803, 5.404, 17.75], [2.802, 2.633, 17.749], [8.342, 8.17, 20.08], [8.345, 5.398, 20.079], [8.343, 2.627, 20.077], [5.566, 8.17, 20.075], [5.564, 5.399, 20.08], [5.567, 2.626, 20.085], [2.801, 8.168, 20.082], [2.801, 5.399, 20.087], [2.8, 2.628, 20.085], [6.956, 6.784, 21.413], [6.956, 4.013, 21.418], [6.956, 1.243, 21.426], [4.184, 6.784, 21.429], [4.185, 4.012, 21.437], [4.184, 1.243, 21.431], [1.415, 6.785, 21.432], [1.416, 4.013, 21.432], [1.415, 1.242, 21.428], [8.335, 8.164, 22.816], [8.335, 5.402, 22.788], [8.332, 2.626, 22.783], [5.579, 8.168, 22.78], [5.579, 5.4, 22.782], [5.579, 2.628, 22.822], [2.796, 8.163, 22.81], [2.798, 5.403, 22.828], [2.799, 2.628, 22.808]]}}], "notes_on_the_results": {"notes": ["at electron barriers under 0.17 eV the Fermi level is inside r²SCAN's own conduction band, whose electrons may hold the barrier up", "the search could add or remove atoms at the chemical potentials given, as if from a reservoir, and the interface energy includes what that gained; had the two crystals been their only source, with pure elements left over or the alloy's proportions shifted, the same cells would give 2.45 J/m², or less if those elements reacted in turn", "along (001) this ordered alloy is a stack of pure planes, and the search tried only three of each face's four endings, so which parent compound's layer meets the contact, and a surplus of up to a plane, may come from that limit or from only a slight preference", "the calculated gap is 0.2 to 0.4 eV narrower than the measured one"]}, "run_times": ["structure search with the learned potential PET-MAD, 4 runs (139 to 188 atoms): 692 to 1,087 s each on 16 vCPUs (AMD EPYC).", "r²SCAN relaxation in our DFT code, 2 runs (154 to 172 atoms): 264 to 490 s each on 16 vCPUs (AMD EPYC, Intel Xeon).", "r²SCAN single point in our DFT code (172 atoms): 506 s on 60 vCPUs (Intel Xeon).", "r²SCAN single point in our DFT code (154 atoms): 259 s on 16 vCPUs (AMD EPYC)."]}